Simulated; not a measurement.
{"formula": "MgIn5Ga", "space_group": "P4/mmm", "property": "plasma frequency and Fermi velocity", "method": {"name": "r²SCAN", "program": "The DFT code and BoltzTraP2 26.3.1", "known_error": "In our tests on 28 metals, its plasma frequencies missed the measured ones by 13% in the median and were mostly too high, most of all in the magnets Fe and FeSn, at 1.7 and 2.6 times the measured."}, "notes": ["BoltzTraP2 interpolated the bands from 1848 irreducible k-points. The sums over the Fermi surface are at 300 K, without spin–orbit coupling. The plasma frequency is Drude's, unscreened. All electrons are taken to have one mean free path λ, which isn't calculated. Correlations that make electrons heavier are left out."], "structure": {"cell": {"a": 4.509, "c": 8.545}, "sites": [["Mg", "1a", 0, 0, 0], ["In", "1c", 0.5, 0.5, 0], ["In", "4i", 0, 0.5, 0.2788], ["Ga", "1b", 0, 0, 0.5]], "relaxed_in": "r²SCAN", "starting_structure": "a calculated one from the Alexandria database"}, "values": {"plasma_frequency_eV": 7.8, "rms_fermi_velocity_1e5_m_per_s": 11.5, "resistivity_times_mean_free_path_1e-16_ohm_m2": 9.85, "lowest_plasma_frequency_eV": 7.65, "highest_plasma_frequency_eV": 8.1, "resistivity_times_mean_free_path_along_best_axis_1e-16_ohm_m2": 9.21, "resistivity_times_mean_free_path_along_worst_axis_1e-16_ohm_m2": 10.2}, "ground_state": {"method": "r²SCAN", "program": "dft", "energy_above_hull_meV_per_atom": 67, "magnetic_order": "none"}, "notes_on_the_results": {"notes": ["The plasma frequency is 7.65 eV in the ab plane and 8.10 along c, with a root mean square of 7.80. On their own k-mesh, these sums have 0.44 states per eV and atom at the Fermi level.", "The resistivity times λ is 10.2 × 10⁻¹⁶ Ω m² in the ab plane and 9.21 along c, with a harmonic mean of 9.85."]}, "run_times": {"this_property": ["r²SCAN single point with band energies, 2 runs (7 atoms, 294 k-points): 14 s (bands at 54 k-points) and 14 s (bands at 126 k-points) on 4 vCPUs (AMD EPYC).", "r²SCAN single point with band energies, 7 runs (7 atoms, 294 k-points): from 8 s (bands at 288 k-points) to 22 s (bands at 1,848 k-points) on 16 vCPUs (AMD EPYC), summing to 83 s.", "BoltzTraP2, band interpolation and Boltzmann transport, 5 runs (7 atoms, 9 bands): from 21 s (54 irreducible k-points) to 48 s (1,848 irreducible k-points) on 4 vCPUs (AMD EPYC), summing to 2.3 min.", "Together these used 33 vCPU-minutes."]}}